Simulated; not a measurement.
{"series": "Loss of L from Cu(hfac)L as a neutral molecule, in the gas", "what_changes": "the ligand L", "about": "These values are gathered from the members' own records, and the series may have further members that aren't given here. A pair of members is compared in the methods that have both. The methods disagree on it if two put it in opposite orders, each by more than any stated margin, and it's otherwise too close to tell if one is within that margin. Signs are counted likewise. A percentage is null where the mean size is within the margin. Agreement between methods doesn't show that they're right.", "quantities": [{"quantity": "the reaction's enthalpy at 298 K, in kJ/mol", "methods_and_checks": ["Single points, in Gaussian bases, on PBE0-D3(BJ) structures, with shared vibrational and spin–orbit terms. CCSD(T) is in a triple-zeta basis, with MP2's correction to quadruple zeta. A member may never have been made. The check that follows covers only the members that are marked as within it. On 25 measured binding enthalpies of neutral ligands (mostly CO on transition metals, and amines and ethers on group 13), ωB97M-V is off by a mean of 13 kJ/mol (12%), and misses the marks that were set beforehand."], "members": [{"member": "Cu(hfac)(C2H4) (L = C2H4, ethylene)", "note": "It's within the check.", "ωB97M-V": 152.7, "PBE0-D3(BJ)": 167.3, "r²SCAN-D4": 201.2, "ωB97M(2)": 179.3, "CCSD(T)": 168.7}, {"member": "Cu(hfac)(vtms) (L = vtms, vinyltrimethylsilane)", "note": "It's within the check.", "ωB97M-V": 167.4, "PBE0-D3(BJ)": 181.5, "r²SCAN-D4": 215.2, "ωB97M(2)": 195.9, "CCSD(T)": 189.1}, {"member": "Cu(hfac)(C2Me2) (L = C2Me2, 2-butyne)", "note": "It's within the check.", "ωB97M-V": 159.0, "PBE0-D3(BJ)": 172.8, "r²SCAN-D4": 205.9, "ωB97M(2)": 184.1, "CCSD(T)": 175.1}, {"member": "Cu(hfac)(CO) (L = CO, carbonyl)", "note": "It's within the check.", "ωB97M-V": 139.2, "PBE0-D3(BJ)": 161.1, "r²SCAN-D4": 201.6, "ωB97M(2)": 174.6, "CCSD(T)": 153.0}, {"member": "Cu(hfac)(N2) (L = N2, dinitrogen)", "note": "It's within the check.", "ωB97M-V": 67.5, "PBE0-D3(BJ)": 85.7, "r²SCAN-D4": 118.1, "ωB97M(2)": 93.3, "CCSD(T)": 80.0}, {"member": "Cu(hfac)(CNMe) (L = CNMe, methyl isocyanide)", "note": "It's within the check.", "ωB97M-V": 176.7, "PBE0-D3(BJ)": 195.3, "r²SCAN-D4": 228.1, "ωB97M(2)": 208.4, "CCSD(T)": 192.0}, {"member": "Cu(hfac)(PF3) (L = PF3, trifluorophosphine)", "note": "It's within the check.", "ωB97M-V": 129.1, "PBE0-D3(BJ)": 142.7, "r²SCAN-D4": 175.2, "ωB97M(2)": 156.4, "CCSD(T)": 139.5}, {"member": "Cu(hfac)(PH3) (L = PH3, phosphine)", "note": "It's within the check.", "ωB97M-V": 140.1, "PBE0-D3(BJ)": 151.6, "r²SCAN-D4": 174.7, "ωB97M(2)": 161.4, "CCSD(T)": 145.5}, {"member": "Cu(hfac)(PMe3) (L = PMe3, trimethylphosphine)", "note": "It's within the check.", "ωB97M-V": 185.9, "PBE0-D3(BJ)": 198.2, "r²SCAN-D4": 220.9, "ωB97M(2)": 207.9, "CCSD(T)": 194.2}, {"member": "Cu(hfac)(PEt3) (L = PEt3, triethylphosphine)", "note": "It's within the check.", "ωB97M-V": 196.9, "PBE0-D3(BJ)": 210.0, "r²SCAN-D4": 231.4, "ωB97M(2)": 219.6}, {"member": "Cu(hfac)(NH3) (L = NH3, ammine)", "note": "It's within the check.", "ωB97M-V": 132.7, "PBE0-D3(BJ)": 136.8, "r²SCAN-D4": 149.4, "ωB97M(2)": 146.1, "CCSD(T)": 141.8}, {"member": "Cu(hfac)(NMe3) (L = NMe3, trimethylamine)", "note": "It's within the check.", "ωB97M-V": 142.8, "PBE0-D3(BJ)": 142.3, "r²SCAN-D4": 159.2, "ωB97M(2)": 161.5, "CCSD(T)": 165.1}, {"member": "Cu(hfac)(py) (L = py, pyridine)", "note": "It's within the check.", "ωB97M-V": 148.2, "PBE0-D3(BJ)": 153.8, "r²SCAN-D4": 172.1, "ωB97M(2)": 166.9, "CCSD(T)": 161.6}, {"member": "Cu(hfac)(NCMe) (L = NCMe, acetonitrile)", "note": "It's within the check. ", "ωB97M-V": 125.7, "PBE0-D3(BJ)": 139.1, "r²SCAN-D4": 163.7, "ωB97M(2)": 146.7, "CCSD(T)": 136.7}, {"member": "Cu(hfac)(OH2) (L = OH2, aqua)", "note": "It's within the check.", "ωB97M-V": 80.7, "PBE0-D3(BJ)": 80.6, "r²SCAN-D4": 93.4, "ωB97M(2)": 88.9, "CCSD(T)": 85.7}, {"member": "Cu(hfac)(thf) (L = thf, tetrahydrofuran)", "note": "It's within the check.", "ωB97M-V": 103.8, "PBE0-D3(BJ)": 102.3, "r²SCAN-D4": 116.2, "ωB97M(2)": 115.8, "CCSD(T)": 115.8}, {"member": "Cu(hfac)(SMe2) (L = SMe2, dimethyl sulfide)", "note": "It's within the check.", "ωB97M-V": 138.4, "PBE0-D3(BJ)": 148.4, "r²SCAN-D4": 168.8, "ωB97M(2)": 156.5, "CCSD(T)": 144.6}], "agreement": {"margin": 4.0, "all methods": {"on_each_member's_sign": {"agree": 17, "disagree": 0}, "on_each_pair's_order": {"agree": 109, "disagree": 10, "too_close_to_tell": 17}}, "PBE0-D3(BJ) against ωB97M-V": {"on_each_member's_sign": {"agree": 17, "disagree": 0}, "on_each_pair's_order": {"agree": 121, "disagree": 3, "too_close_to_tell": 12}, "mean_difference": 10.7, "mean_absolute_difference_as_percent_of_the_mean_size": 7.8, "mean_absolute_difference_in_changes_between_members_as_percent_of_their_mean_size": 20.4}, "r²SCAN-D4 against ωB97M-V": {"on_each_member's_sign": {"agree": 17, "disagree": 0}, "on_each_pair's_order": {"agree": 114, "disagree": 8, "too_close_to_tell": 14}, "mean_difference": 35.8, "mean_absolute_difference_as_percent_of_the_mean_size": 25.5, "mean_absolute_difference_in_changes_between_members_as_percent_of_their_mean_size": 46.1}, "ωB97M(2) against ωB97M-V": {"on_each_member's_sign": {"agree": 17, "disagree": 0}, "on_each_pair's_order": {"agree": 124, "disagree": 2, "too_close_to_tell": 10}, "mean_difference": 22.1, "mean_absolute_difference_as_percent_of_the_mean_size": 15.8, "mean_absolute_difference_in_changes_between_members_as_percent_of_their_mean_size": 21.2}, "CCSD(T) against ωB97M-V": {"on_each_member's_sign": {"agree": 16, "disagree": 0}, "on_each_pair's_order": {"agree": 107, "disagree": 0, "too_close_to_tell": 13}, "mean_difference": 12.4, "mean_absolute_difference_as_percent_of_the_mean_size": 9.1, "mean_absolute_difference_in_changes_between_members_as_percent_of_their_mean_size": 16.8}}}, {"quantity": "the length of the bond that breaks, in Å", "methods_and_checks": ["Relaxed in PBE0-D3(BJ), in the DFT code. On 33 measured gas-phase bond lengths, PBE0-D3(BJ) is off by a mean of 0.009 Å (0.5%), and passes the marks that were set beforehand."], "members": [{"member": "Cu(hfac)(CO) (L = CO, carbonyl)", "PBE0-D3(BJ)": 1.775}, {"member": "Cu(hfac)(N2) (L = N2, dinitrogen)", "PBE0-D3(BJ)": 1.807}, {"member": "Cu(hfac)(CNMe) (L = CNMe, methyl isocyanide)", "PBE0-D3(BJ)": 1.798}, {"member": "Cu(hfac)(PF3) (L = PF3, trifluorophosphine)", "PBE0-D3(BJ)": 2.077}, {"member": "Cu(hfac)(PH3) (L = PH3, phosphine)", "PBE0-D3(BJ)": 2.119}, {"member": "Cu(hfac)(PMe3) (L = PMe3, trimethylphosphine)", "PBE0-D3(BJ)": 2.133}, {"member": "Cu(hfac)(PEt3) (L = PEt3, triethylphosphine)", "PBE0-D3(BJ)": 2.136}, {"member": "Cu(hfac)(NH3) (L = NH3, ammine)", "PBE0-D3(BJ)": 1.92}, {"member": "Cu(hfac)(NMe3) (L = NMe3, trimethylamine)", "PBE0-D3(BJ)": 1.943}, {"member": "Cu(hfac)(py) (L = py, pyridine)", "PBE0-D3(BJ)": 1.888}, {"member": "Cu(hfac)(NCMe) (L = NCMe, acetonitrile)", "PBE0-D3(BJ)": 1.819}, {"member": "Cu(hfac)(OH2) (L = OH2, aqua)", "PBE0-D3(BJ)": 1.948}, {"member": "Cu(hfac)(thf) (L = thf, tetrahydrofuran)", "PBE0-D3(BJ)": 1.915}, {"member": "Cu(hfac)(SMe2) (L = SMe2, dimethyl sulfide)", "PBE0-D3(BJ)": 2.129}]}]}